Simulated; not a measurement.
{"formula": "Rb3AuTe2", "space_group": "R-3c", "property": "spin–orbit splittings at the band edges", "method": {"name": "r²SCAN with spin–orbit coupling", "program": "dft", "known_error": "In our tests on 11 semiconductors with no atom heavier than tellurium, r²SCAN's split-off energies were typically 5% under the measured ones (in Carrier and Wei, arXiv:cond-mat/0403409), while its gaps are usually too narrow, and its spin splittings have had only one test against measurement (Sakano et al., arXiv:1205.3005)."}, "notes": ["The bands, and so the gap, were made self-consistent with spin–orbit coupling, with no atom moved.", "The crystal has an inversion, which with time reversal keeps every level twofold, so no band's spins are split.", "Coordinates of k are in the reciprocal axes of the conventional cell.", "The remaining notes are on the crystal's structure and ground state.", "The gap in r²SCAN+rVV10 is typically 20 to 30% too narrow, by our tests.", "With spin–orbit coupling a gap in r²SCAN+rVV10 is usually too narrow, so it needn't be nearer the real one than the gap without."], "values": {"r²SCAN_gap_without_the_coupling_eV": 2.47, "r²SCAN_gap_with_the_coupling_eV": 2.25, "valence_top_at": "near k = (0, 0, 1.06)", "conduction_bottom_at": "Γ", "valence_spin_splitting_meV": 0, "valence_spin_splitting_coefficient_α_eV_Å": 0, "conduction_spin_splitting_meV": 0, "conduction_spin_splitting_coefficient_α_eV_Å": 0}, "structure": {"cell": {"a": 9.839, "c": 19.307}, "sites": [["Rb", "18e", 0.2979, 0, 0.25], ["Au", "6b", 0, 0, 0], ["Te", "12c", 0, 0, 0.1346]], "relaxed_in": "r²SCAN+rVV10", "starting_structure": "a calculated one from the Alexandria database"}, "ground_state": {"method": "r²SCAN+rVV10", "program": "dft", "energy_above_hull_meV_per_atom": 0, "magnetic_order": "none"}, "notes_on_the_results": {"notes": ["Without the coupling, neither edge is a threefold level that lies clear of the other bands, so no split-off energy is given."]}, "run_times": {"this_property": ["r²SCAN single point, 2 runs (12 atoms): 13 s (3×3×3 k-mesh) and 23 s (80 k-points) on 4 vCPUs (Intel Xeon).", "r²SCAN single point with band energies (12 atoms, 3×3×3 k-mesh, bands at 35 k-points): 16 s on 16 vCPUs (Intel Xeon).", "r²SCAN single point with band energies (12 atoms, 3×3×3 k-mesh, bands at 19 k-points): 25 s on 4 vCPUs (Intel Xeon).", "r²SCAN+SOC single point with band energies (12 atoms, 3×3×3 k-mesh, with a search for the band edges over many further k-points): 24 s on 16 vCPUs (Intel Xeon).", "Together these used 15 vCPU-minutes."]}}